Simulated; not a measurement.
{"formula": "RbNaPb2I6", "space_group": "R3", "property": "relaxed structure and formation energy", "method": {"name": "r²SCAN+rVV10", "program": "dft"}, "notes": ["A learned potential took the relaxation's first steps, and DFT finished it. No distortion of lower symmetry was looked for, except any that an order of spins or orbitals brings, so the crystal may be unstable against one.", "The values with spin–orbit coupling rest on a further run, with no atom moved. All the others leave it out. In our tests on four compounds of Pb, formation energies lay 0.12 eV per atom below measured enthalpies on average without the coupling, and 0.03 below with it.", "The hull is built from a list of measured and predicted phases of these elements, in the same method. Most of those were relaxed by a learned potential and then loosely by DFT, which in a few left the potential's cell as it was.", "Without spin–orbit coupling, which lowers free atoms of Tl, Pb, Bi and Po, the cohesive energy is too high.", "A label such as Pb1 counts that element's sites, in the structure's order.", "The formation energy is relative to bcc Rb, bcc Na, fcc Pb and solid I₂.", "Our list of phases has no other structure of this formula, so none was compared.", "Without spin–orbit coupling, the gap in r²SCAN+rVV10 of a halide of Tl or Pb is typically about 10% too narrow.", "With spin–orbit coupling a gap in r²SCAN+rVV10 is usually too narrow, so it needn't be nearer the real one than the gap without."], "values": {"formation_energy_eV_per_atom": -1.037, "energy_above_hull_meV_per_atom": 53, "cohesive_energy_eV_per_atom": 2.73, "band_gap_eV": 2.46, "gap_is_direct": false, "least_direct_gap_eV": 2.5, "density_g_per_cm3": 4.84, "volume_Å3_per_atom": 44.06, "magnetic_order": "none", "formation_energy_with_spin_orbit_eV_per_atom": -0.98, "band_gap_with_spin_orbit_eV": 1.4, "least_direct_gap_with_spin_orbit_eV": 1.43, "dimensions_of_bonding": 3, "is_polar": true, "nearest_neighbours_Å": {"Pb–I": 3.17, "Na–I": 3.23, "Rb–I": 3.52}, "neighbours": {"Rb": "6 I (3 at 3.52 and 3 at 3.72 Å) [RbI₆ octahedron, angles 77 to 110°]", "Na": "6 I (3 at 3.23 and 3 at 3.26 Å) [NaI₆ octahedron, angles 81 to 101°]", "Pb1": "6 I (3 at 3.20 and 3 at 3.25 Å) [PbI₆ octahedron, angles 81 to 98°]", "Pb2": "6 I (3 at 3.17 and 3 at 3.26 Å) [PbI₆ octahedron, angles 83 to 95°]", "I1": "2 Pb at 3.20 and 3.26 Å, 1 Na at 3.23 Å and 1 Rb at 3.72 Å", "I2": "2 Pb at 3.17 and 3.25 Å, 1 Na at 3.26 Å and 1 Rb at 3.52 Å"}, "lowest_mixture_of_other_formulas": [{"formula": "RbPbI3", "space_group": "Pnma", "share_of_atoms": 0.5, "formation_energy_eV_per_atom": -1.152, "structure_is_from": "the Materials Project"}, {"formula": "PbI2", "space_group": "P6_3mc", "share_of_atoms": 0.3, "formation_energy_eV_per_atom": -0.732, "structure_is_from": "the Materials Project"}, {"formula": "NaI", "space_group": "Fm-3m", "share_of_atoms": 0.2, "formation_energy_eV_per_atom": -1.472, "structure_is_from": "the Materials Project"}], "energy_above_that_mixture_meV_per_atom": 53}, "structure": {"cell": {"a": 8.331, "c": 21.99}, "sites": [["Rb", "3a", 0, 0, 0], ["Na", "3a", 0, 0, 0.483], ["Pb", "3a", 0, 0, 0.2882], ["Pb", "3a", 0, 0, 0.7979], ["I", "9b", 0.0078, 0.3493, 0.5494], ["I", "9b", 0.0144, 0.6081, 0.052]], "relaxed_in": "r²SCAN+rVV10", "before_relaxation": {"source": "a calculated one from the Alexandria database", "space_group": "R3", "cell": {"a": 8.474, "c": 22.375}, "sites": [["Rb", "3a", 0, 0, 0], ["Na", "3a", 0, 0, 0.4837], ["Pb", "3a", 0, 0, 0.2874], ["Pb", "3a", 0, 0, 0.7953], ["I", "9b", 0.0067, 0.3573, 0.5476], ["I", "9b", 0.0169, 0.6073, 0.052]]}}, "notes_on_the_results": {"notes": ["Through its 6 I, Na shares a face with 1 Pb, edges with 3 Pb, and corners with 3 Pb. Through its 6 I, Pb1 shares a face with 1 Na, and corners with 3 Na and 6 Pb (Pb–I–Pb 133 to 149°). Through its 6 I, Pb2 shares edges with 3 Na, and corners with 6 Pb (Pb–I–Pb 133 to 149°). That count leaves out Rb.", "No moments survive from a start with parallel spins.", "The band gap is indirect, from Γ to a point near k = (0, 0.01, 0.29). At their nearest, the two edges' k-points lie 0.08 Å⁻¹ apart. The least direct gap lies at a point near k = (0, 0, 0.17). Here k is in the reciprocal axes of the conventional cell."], "on_the_method": {"known_error": "On compounds with a large volume per atom in our tests, it missed measured formation enthalpies by 0.06 eV per atom and volumes by 1.7% on average. Its competing phases and elements may have used any of our builds. Put on one zero, their energies agreed within 0.13 meV per atom in nine of ten, but about one magnetic run in fifty ended in another state."}}, "run_times": {"relaxation_and_ground_state": ["The learned potential PET-MAD, first guess at the structure, which DFT may not use (10 atoms): 10 s on 4 vCPUs (Intel Xeon).", "r²SCAN+rVV10 single point, 2 runs (10 atoms): 15 s (16 k-points) and 26 s (25 k-points, spin-polarised) on 4 vCPUs (Intel Xeon).", "r²SCAN+rVV10 relaxation, 2 runs (10 atoms): 11 s (25 k-points, 6 steps) and 16 s (98 k-points, 2 steps) on 16 vCPUs (Intel Xeon).", "r²SCAN+rVV10 single point with band energies, 3 runs (10 atoms, 3×3×3 k-mesh): from 6 s (bands at 32 k-points) to 19 s (bands at 37 k-points) on 16 vCPUs, summing to 39 s.", "r²SCAN+rVV10 single point with band energies, 2 runs (10 atoms, 3×3×3 k-mesh): 23 s (bands at 15 k-points) and 37 s (bands at 22 k-points) on 4 vCPUs (Intel Xeon).", "r²SCAN+rVV10+SOC single point with band energies, 2 runs (10 atoms, 16 k-points): 14 s (with a search for the band edges over many further k-points) and 21 s (bands at 10 k-points) on 16 vCPUs (Intel Xeon).", "Together these used 34 vCPU-minutes."]}}